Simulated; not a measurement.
{"property": "the equilibrium shape of a monolayer island, and the repulsion between steps, from series of vicinal faces", "crystal": "fcc Ni", "terrace": "(100)", "series": ["Steps on Ni(100), by the step's direction"], "method": "Plane-wave PAW DFT in VASP 6.6.1, in r²SCAN+rVV10, PBEsol, RPBE and LDA, with the dataset Ni (made for PBE), a cutoff of 400 eV and 0.3 eV of first-order Methfessel–Paxton smearing, from which the energies are extrapolated to none. In rVV10, b is 11.95. PBEsol relaxed the atoms, keeping their symmetry, until no force passed 0.010 eV/Å, with rough real-space projectors and 20 to 72 k-points in the whole zone. Each method's energy is a single point on that structure, stretched to the method's own bulk lattice, on 100 to 392 k-points in PBEsol and as dense a mesh in the others. Each slab's energy includes a small correction for the truncation of its Ewald sum. The runs began ferromagnetic, with collinear spins. There is no spin–orbit, zero-point or thermal term. No reconstruction was tried, though some real faces and edges have one. The slabs are about 18 Å thick.", "definitions": "A step's energy is that of a vicinal face, which is a regular staircase of steps one layer high, less that of its terraces, from flat slabs, for each length of step. Where an edge can end in several ways the lowest counts. Elastic and dipolar forces between steps add a strength over the squared width to the lone step's energy. The fit takes that form. Its ± adds in quadrature its standard error, from few points, and its change when the terraces' energy comes from the two flat slabs of the nearest thicknesses in place of a line through all. It leaves out other errors that the points share. These terraces are narrow, and electronic interactions, which can have either sign, may outweigh that term, so a strength isn't resolved if it's within about three errors of zero, or if the energies change little more with the width than in the numerical checks. The ratios and the shape use each step's widest terraces, and not the fit. The shape is Wulff's construction for a large island one layer high at 0 K, from these directions alone. At real temperatures kinks round its corners.", "known_errors": "This method missed our check against eight ratios of step energies from measured island shapes, which are at finite temperature. r²SCAN+rVV10's median error was 14% (PBEsol 12%, LDA 10%, RPBE 21%), against our mark of 5%, and 15% for guessing that all steps are alike. It was within 7% on Cu(111), Cu(100), Al(111) and Pb(111), and 22% high on Pt(111). Those figures are for Al's first slabs, which were 18 Å thick. At 24 Å, with a denser k-mesh and wider smearing, r²SCAN+rVV10's ratio for Al(111) goes from 3% low to 7% low, which puts the wrong step lowest. In PBEsol tests, steps' energies on Cu(111), Cu(100), Ru(0001), Mo(110) and Ir(111) stayed within ±1.5% in slabs 16 to 24 Å thick. Al's were up to 17% higher at 18 Å than at 24 Å with a denser k-mesh and wider smearing. From 24 to 36 Å, four of Al's then stayed within ±3%. One on Ir(110) varied by ±9% from 18 to 30 Å, one on Pb(100) by ±10% from 18 to 24 Å, and one on Pb(111) by ±13% from 18 to 36 Å. On wide terraces of Cu and Ag, a k-mesh 1.7 times as dense each way moved them by 1 to 3%. So a ratio within about 5% of one isn't resolved.", "steps": {"the step along [010]": {"vicinal_faces": ["(301)", "(401)", "(501)", "(701)"], "terraces'_widths_in_PBEsol_ang": [5.2, 6.9, 8.7, 12.1], "energies_meV_per_ang": {"r²SCAN+rVV10": [109.1, 109.9, 108.3, 109.2], "PBEsol": [116.2, 116.1, 116.2, 115.8], "RPBE": [87.9, 88.4, 88.5, 88.0], "LDA": [125.2, 124.2, 124.4, 123.9]}, "each_one's_largest_change_in_PBEsol_on_a_thinner_slab_or_a_coarser_k_mesh_meV_per_ang": [0.5, 0.5, 0.7, 0.5], "fitted_lone_step's_energy_meV_per_ang": {"r²SCAN+rVV10": "109.0 ± 0.8", "PBEsol": "115.9 ± 0.5", "RPBE": "88.4 ± 0.4", "LDA": "123.6 ± 0.6"}, "fitted_strength_of_repulsion_meV_ang": {"r²SCAN+rVV10": "9 ± 36", "PBEsol": "11 ± 10", "RPBE": "-12 ± 16", "LDA": "42 ± 13"}, "sides_that_symmetry_makes_alike": 4, "share_of_the_island's_outline_percent": {"r²SCAN+rVV10": 0, "PBEsol": 6, "RPBE": 4, "LDA": 4}}, "the step along [011]": {"vicinal_faces": ["(3 -1 1)", "(5 -1 1)", "(7 -1 1)", "(11 -1 1)"], "terraces'_widths_in_PBEsol_ang": [3.7, 6.1, 8.6, 13.5], "energies_meV_per_ang": {"r²SCAN+rVV10": [78.3, 73.9, 74.3, 73.2], "PBEsol": [88.6, 85.7, 84.8, 85.7], "RPBE": [65.4, 63.2, 63.2, 64.0], "LDA": [94.5, 90.4, 90.1, 90.3]}, "each_one's_largest_change_in_PBEsol_on_a_thinner_slab_or_a_coarser_k_mesh_meV_per_ang": [0.4, 0.7, 0.7, 0.9], "fitted_lone_step's_energy_meV_per_ang": {"r²SCAN+rVV10": "72.7 ± 0.6", "PBEsol": "84.7 ± 0.8", "RPBE": "63.2 ± 0.7", "LDA": "89.4 ± 0.9"}, "fitted_strength_of_repulsion_meV_ang": {"r²SCAN+rVV10": "73 ± 13", "PBEsol": "51 ± 15", "RPBE": "28 ± 16", "LDA": "65 ± 15"}, "sides_that_symmetry_makes_alike": 4, "share_of_the_island's_outline_percent": {"r²SCAN+rVV10": 100, "PBEsol": 94, "RPBE": 96, "LDA": 96}}}, "lowest_step": {"r²SCAN+rVV10": "the step along [011]", "PBEsol": "the step along [011]", "RPBE": "the step along [011]", "LDA": "the step along [011]"}, "ratios_of_energies_to_that_of_the step along [011]": {"the step along [010]": {"r²SCAN+rVV10": 1.49, "PBEsol": 1.35, "RPBE": 1.37, "LDA": 1.37}}, "island's_greatest_width_divided_by_its_least": {"r²SCAN+rVV10": 1.41, "PBEsol": 1.35, "RPBE": 1.38, "LDA": 1.37}, "bulk_lattices_ang": {"r²SCAN+rVV10": {"a": 3.47}, "PBEsol": {"a": 3.462}, "RPBE": {"a": 3.554}, "LDA": {"a": 3.426}}, "bulk_moments_muB": {"r²SCAN+rVV10": 0.73, "PBEsol": 0.63, "RPBE": 0.66, "LDA": 0.6}, "run_times": ["r²SCAN+rVV10 fit of a bulk lattice, in VASP (1 atoms): 470 s on 16 vCPUs (AMD EPYC).", "PBEsol fit of a bulk lattice, in VASP (1 atoms): 123 s on 16 vCPUs (AMD EPYC).", "RPBE fit of a bulk lattice, in VASP (1 atoms): 62 s on 16 vCPUs (Intel Xeon).", "LDA fit of a bulk lattice, in VASP (1 atoms): 122 s on 16 vCPUs (AMD EPYC).", "PBEsol relaxation of a slab, in VASP, 9 runs (31 to 73 atoms): 726 to 3,613 s each on 32 vCPUs (AMD EPYC, Intel Xeon).", "r²SCAN+rVV10 single point of a slab, in VASP, 6 runs (31 to 73 atoms): 8,315 to 28,814 s each on 32 vCPUs (AMD EPYC, Intel Xeon).", "PBEsol relaxation of a slab, in VASP, 18 runs (5 to 30 atoms): 201 to 2,335 s each on 16 vCPUs (AMD EPYC, Intel Xeon).", "r²SCAN+rVV10 single point of a slab, in VASP, 14 runs (5 to 26 atoms): 749 to 16,497 s each on 16 vCPUs (AMD EPYC, Intel Xeon).", "PBEsol single point of a slab, in VASP, 15 runs (31 to 73 atoms): 1,258 to 21,520 s each on 32 vCPUs (AMD EPYC, Intel Xeon).", "PBEsol single point of a slab, in VASP, 24 runs (5 to 30 atoms): 208 to 4,193 s each on 16 vCPUs (AMD EPYC, Intel Xeon).", "RPBE single point of a slab, in VASP, 6 runs (31 to 73 atoms): 1,819 to 14,052 s each on 32 vCPUs (AMD EPYC).", "RPBE single point of a slab, in VASP, 18 runs (5 to 26 atoms): 253 to 4,402 s each on 16 vCPUs (AMD EPYC, Intel Xeon).", "LDA single point of a slab, in VASP, 6 runs (31 to 73 atoms): 2,147 to 13,209 s each on 32 vCPUs (AMD EPYC).", "LDA single point of a slab, in VASP, 18 runs (5 to 26 atoms): 272 to 4,782 s each on 16 vCPUs (AMD EPYC, Intel Xeon).", "PBEsol relaxation of a slab, in VASP, which ended unfinished (73 atoms): 7,264 s on 32 vCPUs (AMD EPYC)."]}